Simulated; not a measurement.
{"formula": "NaLi3Ru2O6", "space_group": "C2/m", "property": "magnetic ground state among collinear orders", "method": {"name": "r²SCAN", "program": "dft", "known_error": "On oxides and halides that come out as metals without a U in our tests, it told rightly whether a magnet has a net moment or is an antiferromagnet in 25 of 44, and gave moments to 32 of 38 that have no magnetic order. Its competing phases and elements may have used any of our builds. Put on one zero, their energies agreed within 0.13 meV per atom in nine of ten, but about one magnetic run in fifty ended in another state."}, "notes": ["The moments are spins alone, and a site's is that within a sphere whose radius is about 0.4 of its atom's shortest bond. That holds only a third to three quarters of a 4d or 5d ion's spin.", "A label such as O1 counts that element's sites, in the structure's order.", "Without a U, r²SCAN can turn an insulating oxide or halide with moments into a metal.", "r²SCAN can give a metal moments that are too large, or that the real one lacks, and can choose the wrong order."], "caution": "Some of these results are doubtful; see the notes after them.", "structure": {"cell": {"a": 5.041, "b": 8.952, "c": 5.311, "beta": 109.18}, "sites": [["Na", "2a", 0, 0, 0], ["Li", "2d", 0, 0.5, 0.5], ["Li", "4g", 0, 0.3366, 0], ["Ru", "4h", 0, 0.1713, 0.5], ["O", "4i", 0.2366, 0, 0.7094], ["O", "8j", 0.2552, 0.1779, 0.2668]], "relaxed_in": "r²SCAN", "starting_structure": "a calculated one, made by putting other elements into a structure from the Materials Project or the Crystallography Open Database and relaxing it with the learned potential PET-OMat"}, "values": {"magnetic_order": "antiferromagnetic", "kind_of_order_is_decided_in_this_method": false, "net_moment_μB_per_formula_unit": 0.0, "site_moments_μB": {"Ru": [1.17, -1.17], "O1": [0.14, -0.14], "O2": [0.13, -0.13]}, "list_of_orders": [{"order": "the ground state's order (spins opposed in none of the Ru–Ru pairs at 2.89 Å, none at 3.07 Å and all at 5.27 Å)", "energy_meV_per_magnetic_atom": -0.7}, {"order": "parallel spins", "energy_meV_per_magnetic_atom": 0}, {"order": "spins opposed in none of the Ru–Ru pairs at 2.89 Å, all at 3.07 Å and all at 5.27 Å", "energy_meV_per_magnetic_atom": 23}, {"order": "spins opposed in none of the Ru–Ru pairs at 2.89 Å, all at 3.07 Å and none at 5.27 Å", "energy_meV_per_magnetic_atom": 25}, {"order": "spins opposed in all of the Ru–Ru pairs at 2.89 Å, none at 3.07 Å and none at 5.27 Å", "energy_meV_per_magnetic_atom": 136}]}, "ground_state": {"method": "r²SCAN", "program": "dft", "energy_above_hull_meV_per_atom": 17}, "notes_on_the_results": {"notes": ["By their coarse meshes of k-points, the list's energies can be several meV off.", "The magnetic order is undecided, since the lowest states are too close to rank with confidence. One of them has a net moment of 4.0 μB per formula unit, and the values are for another. Spins are parallel out to 5.14 Å, and opposed in all of the Ru–Ru pairs at 5.27 Å and in all at 5.31 Å. The spins form alternating (001) layers, 5.0 Å apart.", "This is the lowest state found from 14 collinear starts. The list's distances and energies, per Ru, are from rougher runs with fewer k-points, on the structure relaxed from parallel spins. With the full k-points, and relaxed only where that promised a gain, this state lies 0.7 meV per Ru below parallel spins. Relaxing this order promised next to no gain, so its structure is the one to which the parallel start relaxed. The list leaves out further states, from +54 up.", "The ground state leaves out spin–orbit coupling, which is strong on Ru, and can change or remove the moments, and with them the order and any gap."]}}